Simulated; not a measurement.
{"film": "amorphous Ga–Zn oxide (Ga:Zn = 1:1)", "defect": "an oxygen vacancy", "method": "Plane-wave PAW DFT in VASP 6.6.1, with the potentials In_d, Ga_d_GW, Zn, O and H, at 450 eV, in a periodic amorphous cell of about 72 metal atoms, made self-consistent at the one k-point (¼, ¼, ¼). Each run begins with a rough one in PBEsol, which in a charged cell gives a BRMIX warning, as it starts from neutral atoms. Every run is a single point at a structure that r²SCAN relaxed in our DFT code, in a cell that a learned potential had quenched. A defect's structure is a minimum from a search about one site. It needn't be the lowest there, nor its charge the stable one. The cell has one defect for about 100 O, and a uniform background cancels any charge. Its O are matched to the perfect film's by the least movement, which also names any vacant site, and a distance from the defect is from the nearest of that site and its H. r²SCAN and LAK are meta-GGAs, and HSE06 is a screened hybrid. A shift is a core electron's binding energy, as XPS sees it, less its element's mean in the perfect cell. An initial-state shift has no hole, and is that of the depth of r²SCAN's 1s level, for the metals too. A shift with the hole comes from the cost in total energy of taking an electron from one atom's O 1s, In 3d, Ga 2p or Zn 2p shell and out of the cell, while the valence electrons relax, without spin, and the atoms and the other core electrons are held. That cost less the 1s level's depth is set against its mean over eight O, or two atoms of that metal, drawn at random from the perfect cell, and the difference is added to the initial-state shift. A defect's cell is aligned with the perfect one on the levels of the half of the atoms that lie furthest from the defect. The atoms described are any hydroxyl's O, the nearest metal to any H on metal and, where electrons are trapped, the nearby metal or pair of metals whose spheres gain most s electrons in r²SCAN. Beside an H, those must also match the metals that hold the electrons in our DFT code. If that leaves no O or no metal, the most changed one is added, which is that within 4 Å whose 1s level the defect moves most, up or down. In, Ga and Zn count as bonded to O within 2.65, 2.35 and 2.5 Å, and to H within 2.45, 2.2 and 2.25, and H to O within 1.3.", "film's_making": "The film is modelled by 8 cubic, periodic and stoichiometric cells of 162 atoms, with no surface and no hydrogen of their own. A learned potential cooled each from a melt, at 10 K/ps from 1,900 to 700 K, at no pressure. r²SCAN relaxed the cells to zero pressure, though a cube keeps a shear stress of about 1 GPa, and aged them: it put a vacancy (neutral, and +2) or a proton at each O, or a hydride beside each metal atom, relaxed, undid that and relaxed again, and kept any form that was over 0.04 eV lower with no O–O or metal–metal bond. A wider search can still find lower ones. A sputtered or ALD film isn't made so, and its structure may differ.", "known_errors": "An initial-state shift can have the wrong sign beside a defect: in our first 450 or so defects, r²SCAN's hole added 0.4 to 1.0 eV at a hydroxyl, and took 0.3 to 1.0 eV from a metal with trapped electrons, 0.2 ± 0.1 from a hydride's metal and 0.1 ± 0.2 from an O beside a vacancy. Beside a charged defect that was alone, with no free carriers, the shifts would be roughly 0.2 eV higher for each positive charge and lower for each negative one, which can be 100% of them, and that isn't added. The few drawn atoms leave the zero of the shifts with a hole unsure by about 0.04 eV, or 8% of a shift of 0.5 eV. In five defects' cells, a cutoff of 600 eV or four k-points moved r²SCAN's shifts by at most 0.01 eV, or 2% of their mean size. Between gases, such shifts were within about 5% of those of PySCF with all electrons, though each metal had only two or three gases. No larger cell was tried, and no second code has repeated a film.", "lab_check": "Against hydroxyls' measured O 1s shifts in eight crystalline hydroxides and oxyhydroxides, r²SCAN's were 14% (0.16 eV) off on average, mostly too small, which passes our bar of 25%. LAK's and HSE06's were 12% off. In amorphous InGaZnO₄, ZnGa₂O₄ and ZnAl₂O₄, seven separations of O 1s from a metal's line, less the same in that metal's own oxide, were 92% (0.23 eV) off in r²SCAN, which misses that bar, though the sources themselves scatter by 0.1 to 0.3 eV. The shifts of metal–metal bonds in GaSe and InSe had the right sign and were 33% too small, but are too few for a test. No shift at a vacancy or a hydride was checked.", "series": "XPS shifts: oxygen vacancies in amorphous Ga–Zn oxide (Ga:Zn = 1:1)", "cell": {"name": "cell 7, site 116", "atoms_with_no_defect": "Ga36 Zn36 O90", "side_Å": 12.69, "film's_density_g/cm³": 5.17}, "charge": "+2", "metals_about_the_vacant_site_in_the_perfect_film": "Ga2Zn", "atoms_within_4_Å_of_the_defect_or_described_below,_by_their_numbers_in_this_cell,_xyz_in_Å": "the vacant site: 0.00 0.00 0.00; O 97: -0.48 1.53 0.95; Ga 8: 0.73 0.26 1.85; Ga 9: -1.77 1.63 -0.39; O 156: 0.05 -1.34 2.35; Zn 60: 0.23 -1.61 -2.20; O 102: 1.02 0.03 -2.74; O 138: -1.53 1.46 -2.19; O 126: -3.14 0.50 0.11; O 125: -1.59 -2.13 -1.76; O 90: 1.81 -2.39 -1.32; O 74: 2.14 1.38 2.07; O 76: 2.86 -1.23 1.34; Ga 12: 0.03 1.50 -3.18; O 122: -0.12 1.01 3.51; Ga 21: -1.00 2.37 2.61; Ga 35: -1.81 -3.24 -0.24; O 154: -0.08 -3.78 0.14; Zn 46: -3.47 -0.76 1.56; Zn 45: 0.33 -3.30 2.06; Ga 24: 3.18 -2.32 -0.09", "atoms": [{"line": "O 1s of atom 97", "is": "the most changed O within 4 Å", "neighbours_(and_how_many_O_each_metal_has)": "Ga at 1.86 Å (4 O), Ga at 1.93 Å (4 O), Ga at 1.97 Å (4 O)", "from_the_defect_Å": 1.86, "in_the_perfect_film": "Ga at 1.84 Å (4 O), Ga at 1.86 Å (4 O), Zn at 1.98 Å (4 O)", "moved_from_there_Å": 1.43, "initial-state_shift_in_r²SCAN_eV": 0.82, "of_which_the_change_from_the_perfect_film_eV": 0.58, "shift_with_the_hole_eV": {"r²SCAN": 0.86, "LAK": 0.91, "HSE06": 0.94}}, {"line": "Zn 2p of atom 60", "is": "the most changed metal within 4 Å", "neighbours": "O at 1.91, 1.94, 1.97 and 2.47 Å; nearest metal Ga at 2.80 Å", "from_the_defect_Å": 2.73, "in_the_perfect_film": "O at 1.95, 1.97, 1.98 and 2.03 Å; nearest metal Ga at 2.96 Å", "moved_from_there_Å": 0.78, "initial-state_shift_in_r²SCAN_eV": 0.78, "of_which_the_change_from_the_perfect_film_eV": 0.83, "shift_with_the_hole_eV": {"r²SCAN": 0.72, "LAK": 0.73, "HSE06": 0.76}}], "other_atoms_within_4_Å": {"columns": "the atom (and its neighbours), its distance from the defect in Å, its initial-state shift in r²SCAN, and the change in that from the perfect film, in eV", "rows": ["Ga 8 (4 O, was 5 O) 2.01 0.74 0.53", "Ga 9 (4 O) 2.44 0.40 0.19", "O 156 (Ga2Zn, was Ga2Zn2) 2.70 0.04 0.00", "O 102 (Ga2Zn) 2.92 0.32 0.39", "O 138 (Ga2Zn) 3.04 0.36 0.17", "O 126 (GaZn3) 3.19 0.27 -0.27", "O 125 (Ga2Zn) 3.19 0.53 0.28", "O 90 (Ga2Zn) 3.28 -0.04 0.01", "O 74 (Ga2Zn) 3.28 0.29 0.11", "O 76 (GaZn2, was Ga2Zn2) 3.39 0.19 -0.36", "Ga 12 (4 O) 3.51 0.07 0.22", "O 122 (Ga3) 3.65 0.16 0.10", "Ga 21 (4 O) 3.66 0.64 0.53", "Ga 35 (4 O) 3.72 0.38 0.28", "O 154 (Ga2Zn) 3.79 0.22 0.14", "Zn 46 (4 O) 3.88 0.39 -0.10", "Zn 45 (4 O) 3.90 -0.12 -0.10", "Ga 24 (4 O) 3.93 0.42 -0.10"]}, "initial-state_shifts_in_r²SCAN_of_the_cell's_89_O": {"mean_change_from_the_perfect_film_of_the_11_within_4_Å_eV": 0.1, "greatest_eV": {"here": 0.82, "at_the_same_sites_in_the_perfect_film": 0.78}, "number_over_+0.8_eV": {"here": 1, "at_the_same_sites_in_the_perfect_film": 0}}, "rough_addition_to_the_shifts_beside_the_defect_if_it_were_alone,_with_no_background_or_free_carriers,_as_a_point_charge_in_the_film's_calculated_static_permittivity_eV": 0.49, "mean_seconds_for_one_hole_on_16_vCPUs,_with_the_last_two_starting_from_r²SCAN's_orbitals": {"the start in PBEsol": 264, "r²SCAN": 286, "LAK": 304, "HSE06": 2770}, "run_times": ["r²SCAN ground state, with core levels and field gradients, in VASP, 2 runs (161 to 162 atoms): 491 to 645 s each on 16 vCPUs (AMD EPYC).", "single points with a core hole in r²SCAN, then LAK, then HSE06, in VASP, 2 runs (161 atoms): 2,995 to 4,261 s each on 16 vCPUs (AMD EPYC).", "LAK ground state, with core levels and field gradients, in VASP (161 atoms): 642 s on 16 vCPUs (Intel Xeon).", "HSE06 ground state, with core levels and field gradients, in VASP (161 atoms): 3,504 s on 16 vCPUs (AMD EPYC)."]}